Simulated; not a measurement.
{"formula": "Ba3ScNp2O9", "space_group": "Cm", "property": "electric field gradients and quadrupole couplings", "method": {"name": "r²SCAN+U (U = 1 eV on Np)", "program": "dft", "known_error": "In our tests on 74 crystals, none a known magnet or with a U, 83 quadrupole couplings lay typically 10% from the measured ones, but small ones can be far off, and in four salts with nearly degenerate d orbitals Fe's Mössbauer splittings were mostly 1.6 to 3 times too large."}, "notes": ["The gradients are for atoms at rest. Vzz is the tensor's principal value of largest size. A coupling is the size of eQVzz/h, for the isotope's tabulated quadrupole moment Q (Stone, IAEA, INDC(NDS)-0833, 2021). A site's number counts its element's sites in the structure's order.", "Spin–orbit coupling is left out, which can move the gradients at and beside Np. In our tests it moved some heavy elements' by next to nothing, and Bi's in Bi₂Se₃ by over half.", "The gradients are those of the magnetic state, whose order, uneven filling of the orbitals or slight distortion can give a site a gradient or an asymmetry that the structure's symmetry forbids. Where it makes a site's atoms differ, the largest is given. An NQR line leaves out the hyperfine field of that order, which would split it.", "The remaining notes are on the crystal's structure and ground state.", "The ground state's moments on neptunium are the spins alone, without the orbital moments that spin–orbit coupling brings. The real moments on neptunium, and their order, may be quite different, or they may vanish.", "With spin–orbit coupling a gap in r²SCAN+U is usually too narrow, so it needn't be nearer the real one than the gap without.", "r²SCAN+U can choose the wrong magnetic order, or give one to a crystal that really has none.", "With a U, an order of the f orbitals can distort a crystal far more than it really does."], "caution": "Some of these results are doubtful; see the notes after them.", "values": {"sites": {"Ba1": {"Vzz_1e21_V_per_m2": 3.21, "asymmetry": 0.06, "isotope": "137Ba", "quadrupole_coupling_size_MHz": 18.3, "highest_NQR_line_MHz": 9.16}, "Ba2": {"Vzz_1e21_V_per_m2": -7.87, "asymmetry": 0.54, "isotope": "137Ba", "quadrupole_coupling_size_MHz": 44.9, "highest_NQR_line_MHz": 23.5}, "Ba3": {"Vzz_1e21_V_per_m2": -3.37, "asymmetry": 0.74, "isotope": "137Ba", "quadrupole_coupling_size_MHz": 19.2, "highest_NQR_line_MHz": 10.5}, "Sc": {"Vzz_1e21_V_per_m2": 0.67, "asymmetry": 0.31, "Vzz_axis": "towards a neighbouring O", "isotope": "45Sc", "quadrupole_coupling_size_MHz": 3.59, "highest_NQR_line_MHz": 0.762}, "Np1": {"Vzz_1e21_V_per_m2": null}, "Np2": {"Vzz_1e21_V_per_m2": null}, "O1": {"Vzz_1e21_V_per_m2": 0.78, "asymmetry": 0.44, "isotope": "17O", "quadrupole_coupling_size_MHz": 0.48, "highest_NQR_line_MHz": 0.139}, "O2": {"Vzz_1e21_V_per_m2": 0.47, "asymmetry": 0.22, "isotope": "17O", "quadrupole_coupling_size_MHz": 0.288, "highest_NQR_line_MHz": 0.086}, "O3": {"Vzz_1e21_V_per_m2": -1.46, "asymmetry": 0.18, "isotope": "17O", "quadrupole_coupling_size_MHz": 0.905, "highest_NQR_line_MHz": 0.27}, "O4": {"Vzz_1e21_V_per_m2": -1.21, "asymmetry": 0.23, "isotope": "17O", "quadrupole_coupling_size_MHz": 0.751, "highest_NQR_line_MHz": 0.223}, "O5": {"Vzz_1e21_V_per_m2": 0.51, "asymmetry": 0.66, "isotope": "17O", "quadrupole_coupling_size_MHz": 0.315, "highest_NQR_line_MHz": 0.088}, "O6": {"Vzz_1e21_V_per_m2": -0.55, "asymmetry": 0.54, "isotope": "17O", "quadrupole_coupling_size_MHz": 0.338, "highest_NQR_line_MHz": 0.097}}}, "structure": {"cell": {"a": 10.553, "b": 6.076, "c": 7.491, "beta": 90.41}, "sites": [["Ba", "2a", 0, 0, 0], ["Ba", "2a", 0.3306, 0, 0.3097], ["Ba", "2a", 0.6643, 0, 0.655], ["Sc", "2a", 0.6637, 0, 0.1571], ["Np", "2a", 0.0009, 0, 0.4801], ["Np", "2a", 0.3328, 0, 0.8293], ["O", "2a", 0.1872, 0, 0.6349], ["O", "2a", 0.4855, 0, 0.006], ["O", "2a", 0.8268, 0, 0.3141], ["O", "4b", 0.0829, 0.2549, 0.3129], ["O", "4b", 0.2354, 0.2514, 0.9783], ["O", "4b", 0.432, 0.2459, 0.6744]], "relaxed_in": "r²SCAN+U (U = 1 eV on Np)", "starting_structure": "a calculated one from the Alexandria database"}, "ground_state": {"method": "r²SCAN+U", "program": "dft", "energy_above_hull_meV_per_atom": 23, "magnetic_order": "antiferromagnetic"}, "notes_on_the_results": {"notes": ["In 10²¹ V/m², Vzz comes out as −8.7 (asymmetry 0.88) at Np1 and +5.74 (asymmetry 0.74) at Np2. That isn't given as a value, since the f shell may be partly filled, and this calculation can't be relied on for which of its orbitals are filled.", "Where the asymmetry is near 1, Vzz's sign and axis say little.", "The remaining notes are on the crystal's structure and ground state.", "The crystal's relaxation began in space group P-3m1 with 15 atoms in the primitive cell, and didn't keep that symmetry.", "The electrons with a U may settle in several states, and this is the lowest that a search found in this cell."]}, "run_times": {"this_property": ["r²SCAN+U single point with electric field gradients (30 atoms, 72 k-points, spin-polarised): 3.0 min on 16 vCPUs (Intel Xeon)."]}}